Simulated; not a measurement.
{"formula": "CsRe3O6F10", "space_group": "P-1", "property": "orbital make-up of the electronic states", "method": {"name": "r²SCAN, with Löwdin's projections of the states", "program": "our DFT code", "known_error": "In our tests on 61 crystals, our DFT code and VASP agreed within 0.05 eV on a centre and 1 point on a share nine times in ten, but another choice of orbitals often changes a share by 10 to 60% of itself, and typically moves a centre by 0.1 eV, or by 0.3 for an early metal's d and 0.7 for a metal's p."}, "notes": ["Our DFT code projects the states on free atoms' orbitals, made orthogonal by Löwdin's method, and our own script averages over energy, so counts and shares are approximate.", "A shell's centre is the mean energy of the middle 80% of its filled states, over all its element's atoms, and its marks are the means around their 10% and 90% points. Its count includes its share of the bonds, so a formally empty shell has one too.", "What a shell has below the lowest energy that is counted, as in the 2s bands of N, O and F, is left out, so its count can be short.", "Energies are from the valence-band top, and states are counted down to −12 eV, or −17 for Cs 5p. A shell may have gaps between its marks, so its centre is a mean and needn't be a level. Weight in a distant band can pull a mark far out, and the centre too.", "The shares of the highest filled and the lowest empty state are means over any states that are degenerate with them. Those within 0.3 eV can differ, since a flatter band nearby can outweigh that state.", "The rest of the states lies in shells that aren't named, such as most elements' outer s, or in no orbital, as between the atoms. Most metals' empty p shells aren't projected on, so their neighbours' counts and shares take in part of that weight.", "The empty d shell of Cs isn't projected on, so the other atoms' shares take in part of that weight.", "These states are calculated without spin–orbit coupling, which would split Cs 5p and Re 5d.", "The remaining notes are on the crystal's structure and ground state.", "The gap of a halide in r²SCAN is typically 25 to 35% too narrow, by our tests.", "With spin–orbit coupling a gap in r²SCAN is usually too narrow, so it needn't be nearer the real one than the gap without."], "caution": "The crystal's structure or ground state is in some doubt; see the notes after the results.", "structure": {"cell": {"a": 7.232, "b": 9.898, "c": 10.39, "alpha": 114.92, "beta": 90.87, "gamma": 93.17}, "sites": [["Cs", "2i", 0.1884, 0.2106, 0.1201], ["Re", "2i", 0.2389, 0.4777, 0.6703], ["Re", "2i", 0.2605, 0.7216, 0.1175], ["Re", "2i", 0.2821, 0.8699, 0.6384], ["O", "2i", 0.2255, 0.4113, 0.4924], ["O", "2i", 0.2664, 0.8322, 0.2919], ["O", "2i", 0.2955, 0.3294, 0.6969], ["O", "2i", 0.3133, 0.5544, 0.1108], ["O", "2i", 0.355, 0.0186, 0.6111], ["O", "2i", 0.3843, 0.7276, 0.5108], ["F", "2i", -0.006, 0.3265, 0.9093], ["F", "2i", 0.013, 0.5348, 0.3023], ["F", "2i", 0.0517, 0.8301, 0.5449], ["F", "2i", 0.1358, 0.9668, 0.8023], ["F", "2i", 0.1693, 0.6865, 0.6914], ["F", "2i", 0.1957, 0.8701, 0.0525], ["F", "2i", 0.239, 0.6017, 0.8871], ["F", "2i", 0.4582, 0.8912, 0.7804], ["F", "2i", 0.4739, 0.5722, 0.6994], ["F", "2i", 0.5023, 0.2284, 0.9226]], "relaxed_in": "r²SCAN", "starting_structure": "a measured one from the Crystallography Open Database"}, "values": {"filled_shells": {"Cs 5p": {"electrons_per_atom": 6.0, "centre_eV": -4.1, "lower_mark_eV": -4.9, "upper_mark_eV": -3.0}, "Re 5d": {"electrons_per_atom": 3.7, "centre_eV": -4.57, "lower_mark_eV": -5.5, "upper_mark_eV": -2.7}, "O 2p": {"electrons_per_atom": 4.4, "centre_eV": -1.9, "lower_mark_eV": -4.5, "upper_mark_eV": -0.2}, "F 2p": {"electrons_per_atom": 5.5, "centre_eV": -2.64, "lower_mark_eV": -5.2, "upper_mark_eV": -1.1}}, "shares_within_0.3_eV_of_the_valence_band_top_percent": {"O 2p": 87, "F 2p": 11, "the rest": 1}, "shares_within_0.3_eV_of_the_conduction_band_bottom_percent": {"Re 5d": 55, "O 2p": 26, "F 2p": 15, "the rest": 3}, "shares_of_the_highest_filled_state_percent": {"O 2p": 88, "F 2p": 10, "the rest": 1}, "shares_of_the_lowest_empty_state_percent": {"Re 5d": 56, "O 2p": 25, "F 2p": 15, "the rest": 3}}, "ground_state": {"method": "r²SCAN", "program": "our DFT code", "energy_above_hull_meV_per_atom": 0, "magnetic_order": "none"}, "notes_on_the_results": {"notes": ["Cs 5p nowhere holds most of the states, so it has no band of its own.", "The remaining notes are on the crystal's structure and ground state.", "The ground state's band edges weren't searched for again with spin–orbit coupling, so its gap with that may be too wide."]}, "run_times": {"this_property": ["Our DFT code, r²SCAN single point with density of states (40 atoms, 36 k-points, 336-point k-mesh for the density of states): 3.2 min on 16 vCPUs (AMD EPYC)."]}}